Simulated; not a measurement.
{"formula": "La3AsNS", "space_group": "P2_1/m", "property": "Bader charges", "method": {"name": "r²SCAN+rVV10, with Bader's analysis of the density", "program": "our DFT code", "known_error": "In our tests on over 100 crystals, our DFT code's and VASP's mean charges of an element differed by 0.01 e in the median, and by about 0.3 e at most, in perchlorates, where our DFT code's match a calculation with all the electrons."}, "notes": ["Sites are numbered by element in the order of the structure's list, and are given only where an element's atoms differ by 0.05 e or more.", "A Bader charge is not an oxidation state: in a salt it's usually smaller, and in an alloy it also counts how the atoms share the space.", "Our own script averages the atoms' charges, and gives any maximum of the density on a bond between two like atoms of a non-metal or metalloid to those atoms.", "Electrons between the atoms, as in an electride, count as an atom's unless the density has a maximum there."], "values": {"mean_charges_e": {"La": 1.63, "As": -1.79, "N": -1.67, "S": -1.44}, "charges_of_unlike_sites_e": {"La1": 1.52, "La2": 1.7, "La3": 1.67}, "mean_basin_volumes_Å3": {"La": 26.4, "As": 38.6, "N": 16.6, "S": 29.8}}, "structure": {"cell": {"a": 8.645, "b": 4.15, "c": 9.322, "beta": 101.08}, "sites": [["La", "2e", 0.0849, 0.25, 0.3247], ["La", "2e", 0.3239, 0.25, 0.9857], ["La", "2e", 0.597, 0.25, 0.3465], ["As", "2e", 0.676, 0.25, 0.7054], ["N", "2e", 0.5927, 0.25, 0.105], ["S", "2e", 0.1503, 0.25, 0.643]], "relaxed_in": "r²SCAN+rVV10", "starting_structure": "a calculated one from the Alexandria database"}, "ground_state": {"method": "r²SCAN+rVV10", "program": "our DFT code", "energy_above_hull_meV_per_atom": 126, "magnetic_order": "none"}, "run_times": {"this_property": ["Our DFT code, r²SCAN+rVV10 single point with Bader charges (12 atoms, 252 k-points): 20 s on 16 vCPUs (AMD EPYC)."]}}